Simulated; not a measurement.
{"material": "amorphous Si₆₉H₃₁ at 1.891 g/cm³", "nominal_atomic_percent": {"H": 31.0, "Si": 69.0}, "how_its_cells_were_made": "Learned potentials (NEPs) cooled 6 melts of about 129 atoms (starting temperature 2000 to 2600 K) at 4.4 to 79 K/ps, at the stated density. Of several coolings of each, the amorphous one of lowest energy was annealed by the learned potential PET-MAD. The amorphous ones were 6 from NEP89. VASP, in r²SCAN+rVV10 without spin, then relaxed each glass's atoms at 0 K. Springs hindered gas molecules from forming while it was hot. The density is an input. So fast a quench leaves far more dangling bonds than a real film has, and the composition may really crystallise or unmix.", "cell": "Number 1 of 6. One cell's values scatter about the glass's.", "atoms_in_the_cell": {"H": 40, "Si": 89}, "structure": {"method": "A learned potential's quench, last relaxed in r²SCAN+rVV10 by our DFT code.", "cubic_cell_side_angstrom": 13.065, "positions_angstrom": {"H": [[6.6, 1.01, 11.88], [0.64, 5.82, 0.18], [2.32, 1.11, 2.49], [8.05, 11.08, 2.59], [2.85, 3.6, 12.02], [4.71, 11.27, 12.72], [11.21, 9.16, 12.56], [12.32, 2.12, 12.59], [1.44, 12.86, 0.66], [2.87, 11.86, 2.53], [4.49, 5.77, 0.2], [13.06, 3.31, 1.62], [10.28, 12.61, 10.96], [10.74, 10.61, 11.49], [0.48, 0.23, 10.54], [11.31, 12.99, 5.15], [4.65, 12.32, 10.94], [2.27, 6.06, 1.97], [2.56, 8.89, 2.55], [6.0, 1.64, 0.3], [7.34, 11.88, 10.77], [8.81, 1.77, 2.53], [0.37, 0.37, 7.84], [0.47, 12.76, 4.9], [9.36, 9.32, 13.01], [3.06, 7.54, 0.39], [9.21, 11.89, 4.13], [2.11, 6.25, 10.99], [12.09, 11.35, 1.9], [3.82, 0.74, 12.63], [1.71, 1.87, 5.32], [12.98, 1.07, 2.55], [5.99, 12.93, 2.31], [3.81, 2.67, 6.88], [4.04, 10.24, 1.67], [13.04, 5.55, 2.22], [9.23, 12.91, 0.05], [4.17, 4.28, 5.35], [0.66, 3.85, 10.92], [11.62, 10.75, 4.09]], "Si": [[7.64, 2.41, 7.42], [7.25, 4.57, 1.19], [5.29, 0.58, 3.43], [3.64, 3.99, 3.97], [8.81, 1.53, 5.66], [8.57, 7.95, 3.19], [12.97, 6.87, 12.48], [6.01, 6.51, 6.28], [11.21, 2.95, 4.32], [5.29, 9.58, 2.98], [11.74, 5.06, 5.06], [6.94, 4.62, 7.23], [4.57, 5.67, 10.22], [10.55, 11.52, 8.42], [10.38, 7.78, 9.9], [11.6, 9.58, 5.02], [9.98, 10.14, 10.31], [10.58, 6.59, 6.35], [6.97, 8.04, 7.87], [3.4, 8.43, 12.3], [7.25, 4.23, 3.46], [11.74, 0.59, 8.12], [5.93, 9.27, 9.58], [2.89, 2.44, 8.04], [12.05, 6.23, 3.09], [11.55, 5.92, 10.87], [7.43, 9.79, 2.15], [8.36, 12.45, 5.22], [1.13, 7.84, 8.69], [11.82, 7.79, 8.02], [6.15, 12.3, 7.66], [11.05, 2.3, 11.84], [0.83, 4.76, 5.85], [12.99, 2.52, 2.88], [2.18, 10.33, 5.42], [1.46, 11.52, 13.07], [1.87, 6.72, 5.15], [8.44, 11.52, 7.32], [2.35, 11.49, 8.83], [1.58, 3.07, 4.44], [7.88, 9.47, 12.96], [4.53, 10.72, 8.39], [6.75, 5.15, 9.53], [1.91, 12.62, 5.27], [4.13, 9.52, 6.4], [1.17, 9.93, 7.55], [7.62, 1.37, 10.87], [11.82, 8.47, 0.65], [0.03, 10.32, 1.49], [7.65, 10.41, 10.81], [4.28, 3.73, 11.58], [5.36, 2.91, 2.9], [3.56, 10.53, 0.21], [10.02, 4.42, 11.82], [9.57, 0.51, 11.83], [12.93, 4.29, 9.72], [10.25, 7.08, 1.81], [4.35, 2.09, 9.85], [2.01, 0.33, 7.5], [9.13, 5.35, 7.59], [7.91, 9.48, 6.38], [8.97, 2.71, 3.69], [8.14, 3.66, 10.64], [5.63, 3.06, 0.48], [5.04, 7.27, 2.9], [6.07, 12.41, 5.27], [1.52, 4.37, 8.05], [6.35, 1.19, 8.91], [0.08, 7.98, 4.23], [5.3, 7.66, 11.15], [11.44, 2.46, 9.51], [3.66, 0.33, 11.2], [9.61, 8.43, 5.19], [1.42, 9.54, 3.25], [3.06, 6.12, 3.23], [5.96, 10.07, 5.11], [11.11, 1.19, 5.92], [1.55, 7.66, 11.03], [3.77, 7.18, 6.52], [5.69, 6.28, 0.94], [1.59, 12.34, 10.87], [6.88, 6.48, 4.09], [8.39, 6.82, 9.18], [11.94, 10.03, 7.26], [7.2, 7.29, 12.54], [2.93, 6.21, 8.47], [3.04, 0.07, 3.28], [9.4, 3.31, 8.7], [8.97, 5.81, 0.23]]}}, "density": {"method": "It's an input.", "g_per_cm3": 1.89}, "pressure": {"method": "The static pressure at that density, in r²SCAN+rVV10 by our DFT code.", "known_error": "It was within 1.5 GPa of VASP's in 19 films. It depends on the quench, and isn't a prediction of a deposited film's stress.", "gpa": 1.3}, "thermal_conductivity": {"method": "Calculated by the harmonic theory of Allen and Feldman, in r²SCAN+rVV10 without spin, by our plane-wave PAW DFT code. That relaxed the cell's atoms again at its volume, to 0.003 eV/Å, and found its force constants by perturbation theory, at 500 eV and the k-point (¼, ¼, ¼). They were interpolated to 4×4×4 wavevectors. The long-ranged forces of the Born charges are left out in this cell, where the filled and empty levels at that k-point, which may be a defect's, lie within 0.5 eV, and the levels there are smeared by 0.05 eV. A mode's diffusivity sums its couplings to the others by the heat flux, and we gave that sum's delta function a Gaussian's standard deviation of 1.1 meV, which is four spacings of the lower half of the modes. The modes have Bose–Einstein statistics, and the structure is frozen at every temperature. Anharmonicity, the long free paths of sound waves, any electrons' heat and a film's interfaces are left out.", "known_error": "It failed its check, and can read far too low. For 17 films of silicon nitride, silicon and carbon at room temperature, it gave a median 0.7 of the measured value, and 0.4 to 1.0 for eight in ten. It told them apart no better than one constant does. Hydrogenated silicon came out at a third of the measured value, and a bulk diamond-like carbon at under a tenth. Three carbon films read 0.8 to 1.5 at room temperature, and 0.4 to 0.9 at 100 K.", "at_300_k_w_per_m_k": 0.481, "along_x_y_and_z_at_300_k_w_per_m_k": [0.533, 0.463, 0.448], "by_temperature_w_per_m_k": {"100 K": 0.298, "150 K": 0.381, "200 K": 0.43, "250 K": 0.461, "300 K": 0.481, "400 K": 0.505, "500 K": 0.517, "600 K": 0.524}}, "run_times": ["r²SCAN+rVV10 relaxation, perturbation theory and Allen–Feldman sums in our DFT code (129 atoms): 2,078 s on 16 vCPUs (AMD EPYC)."]}